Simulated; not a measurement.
{"formula": "Ca2Co6P5", "space_group": "I4/mmm", "property": "surface energy and work function", "of": {"face": "(0 0 1)", "terminations": ["half a plane of Ca, with P at 1.30 Å, 2 Co at 2.44 Å and P at 3.57 Å beneath it as cut", "half a plane of Ca, with P at 1.30 Å, 2 Co at 2.43 Å and P at 3.71 Å beneath it as cut"]}, "method": {"name": "r²SCAN on a slab", "program": "dft", "known_error": "In our r²SCAN tests on four faces of Fe and Ni, work functions were 0.25 to 1.0 eV too low, and Fe's mean surface energy matched measurement; other magnets' are untested."}, "notes": ["The slab was started in the crystal's magnetic order, and no other was tried at the face.", "The surface stress is rough: in our test on one face of a metal, it went from 0.8 to 1.9 N/m with the mesh and the thickness.", "The moments are sizes, for each element's outermost atoms, however deep those lie. Each is within a sphere whose radius is about 0.4 of its atom's shortest bond, so a change in that bond at the face changes the value by that alone.", "The cut leaves half of one plane on each side, and a face that ends in a whole plane can have very different values.", "The cut breaks 28.5 Ca–P (2.95 Å) bonds per nm², besides 7.1 P–P (2.60 Å) contacts, for the two new faces together.", "The slab's two sides differ, so its energy and stress are their means, and any pair of numbers is in the order of the terminations.", "The slab is bare and stoichiometric. A learned potential (PET-OMat) chose its cut and starting positions, from which r²SCAN relaxed it, with its middle held. A reconstruction may have been missed, and no other thickness was tried.", "The remaining notes are on the crystal's structure and ground state.", "r²SCAN puts the magnetic metals Cr, Fe and Co too low in energy beside many of their compounds, so one that has been made can seem unstable, most of all where that element is among its competing phases.", "r²SCAN can give a metal moments that are too large, or that the real one lacks, and can choose the wrong order."], "caution": "The crystal's structure or ground state is in some doubt; see the notes after the results.", "values": {"mean_surface_energy_J_per_m2": 1.04, "work_function_eV": [1.99, 2.12], "mean_tensile_surface_stress_averaged_over_directions_N_per_m": 3.4, "outer_atoms_move_out_from_slab_middle_A": [{"Ca": -0.07}, {"Ca": -0.1}], "moment_within_spheres_of_topmost_atoms_μB": [{"Co": 0.54}, {"Co": 0.03}], "their_moment_within_spheres_in_the_crystal_μB": [{"Co": 0.61}, {"Co": 0.03}]}, "structure": {"cell": {"a": 3.745, "c": 24.58}, "sites": [["Ca", "4e", 0, 0, 0.1508], ["Co", "4d", 0, 0.5, 0.25], ["Co", "8g", 0, 0.5, 0.052], ["P", "2a", 0, 0, 0], ["P", "4e", 0, 0, 0.2962], ["P", "4e", 0, 0, 0.402]], "relaxed_in": "r²SCAN", "starting_structure": "a calculated one from the Open Quantum Materials Database", "slab": {"atoms": 52, "thickness_A": 24.6, "surface_cell": {"a": 5.3, "b": 5.3, "gamma": 90.0}}}, "ground_state": {"method": "r²SCAN", "program": "dft", "energy_above_hull_meV_per_atom": 21, "magnetic_order": "antiferromagnetic", "kind_of_order_is_decided_in_this_method": false}, "notes_on_the_results": {"notes": ["Another cut of this face gives 1.06 J/m², as the mean of its two sides.", "The remaining notes are on the crystal's structure and ground state.", "The magnetic order is undecided, since the lowest states are too close to rank with confidence."]}, "run_times": {"this_property": ["The learned potential PET-OMat, first guess at the structure, which DFT may not use (26 atoms): 13 s on 4 vCPUs (AMD EPYC).", "The learned potential PET-OMat, screening and relaxations of candidate slabs, 5 runs: from 10 s (at most 96 atoms) to 2.1 min (at most 96 atoms, 4 faces) on 16 vCPUs, summing to 7.8 min.", "r²SCAN relaxation in a fixed cell, 6 runs (spin-polarised, cell with vacuum): from 2.9 min (26 atoms, 100 k-points, 8 steps) to 19 min (78 atoms, 20 k-points, 7 steps) on 16 vCPUs (Intel Xeon), summing to 64 min.", "r²SCAN single point, 10 runs (spin-polarised): from 2.6 min (26 atoms, 675 k-points) to 17 min (52 atoms, 121 k-points, cell with vacuum) on 16 vCPUs, summing to 65 min.", "Together these used 36 vCPU-hours.", "These runs were for 6 cuts of its faces together."]}}